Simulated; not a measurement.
{"formula": "BaPdZnSb2", "space_group": "P4/nmm", "property": "Mössbauer parameters", "of": {"nucleus": "121Sb"}, "method": {"name": "r²SCAN+rVV10", "program": "dft", "known_error": "In our tests its isomer shifts missed 16 measured ones by 0.5 mm/s on average, and its quadrupole couplings missed 83 measured ones of various elements, three of them Sb's, by 10% in the median."}, "notes": ["The parameters are for atoms at rest. Velocities are for the γ ray of 37.13 keV. The coupling is eQVzz, for the ground level's tabulated quadrupole moment Q of −543 mb (Stone, IAEA, INDC(NDS)-0833, 2021). A site's number counts its element's sites in the structure's order.", "The isomer shift is against InSb, from the density at the nucleus by a straight line that is fitted to the measured shifts of 16 sites. In our tests that line put InSb itself at +0.47 mm/s, and not at zero. How well it ranks similar crystals hasn't been tested.", "Spin–orbit coupling is left out, which can move the gradients at and beside Sb. In our tests it moved some heavy elements' by next to nothing, and Bi's in Bi₂Se₃ by over half."], "structure": {"origin_choice": 2, "cell": {"a": 4.784, "c": 10.863}, "sites": [["Ba", "2c", 0.25, 0.25, 0.2527], ["Pd", "2c", 0.25, 0.25, 0.6191], ["Zn", "2a", 0.75, 0.25, 0], ["Sb", "2b", 0.75, 0.25, 0.5], ["Sb", "2c", 0.25, 0.25, 0.8698]], "relaxed_in": "r²SCAN+rVV10", "starting_structure": "a calculated one from the Open Quantum Materials Database"}, "values": {"sites": {"Sb1": {"isomer_shift_mm_per_s": -0.4, "quadrupole_coupling_mm_per_s": 11.01, "Vzz_1e21_V_per_m2": -25.1, "asymmetry": 0, "Vzz_axis": "along c"}, "Sb2": {"isomer_shift_mm_per_s": 1.04, "quadrupole_coupling_mm_per_s": 1.55, "Vzz_1e21_V_per_m2": -3.54, "asymmetry": 0, "Vzz_axis": "along c (towards a neighbouring Pd)"}}, "mean_isomer_shift_mm_per_s": 0.32}, "ground_state": {"method": "r²SCAN+rVV10", "program": "dft", "energy_above_hull_meV_per_atom": 14, "magnetic_order": "none"}, "notes_on_the_results": {"notes": ["By Löwdin's projections, Sb1's valence shell holds 1.61 s and 3.38 p electrons, of which the p orbital along the axis of Vzz holds 1.29 electrons, and the two across it 1.05 each on average; Sb2's valence shell holds 1.64 s and 4.15 p electrons, of which the p orbital along the axis of Vzz holds 1.40 electrons, and the two across it 1.38 each on average. These counts move charge from anions to cations, so they compare only between sites with like neighbours, and to about 0.03 electron. In our tests such counts followed large changes of a gradient, but not always those of about 10%. In a few test crystals an s electron was worth about −19 mm/s of shift, and a p electron +1."]}, "run_times": {"this_property": ["r²SCAN+rVV10 single point with electric field gradients, 2 runs (10 atoms): 11 s (768 k-points) and 20 s (1,620 k-points) on 16 vCPUs (AMD EPYC).", "r²SCAN+rVV10 single point (10 atoms, 384 k-points): 43 s on 4 vCPUs (AMD EPYC).", "Together these used 11 vCPU-minutes."]}}